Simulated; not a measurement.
{"formula": "Rh2WO6", "space_group": "P4_2/mnm", "property": "surface energy and work function", "of": {"face": "(0 0 1)", "termination": "Rh, with 2 O at 0.11 Å beneath it as cut"}, "method": {"name": "r²SCAN on a slab", "program": "dft", "known_error": "In our r²SCAN tests, work functions were 0.2 eV too low on average and up to 0.7 (37 faces of 16 crystals), and five elements' mean surface energies within 21% of measurement; compounds' are untested."}, "notes": ["The surface stress is rough: in our test on one face of a metal, it went from 0.8 to 1.9 N/m with the mesh and the thickness.", "The cut breaks 18.7 Rh–O (2.05 Å) bonds per nm², for the two new faces together.", "The slab is bare and stoichiometric. A learned potential (PET-OMat) chose its cut and starting positions, from which r²SCAN relaxed it. A reconstruction may have been missed, and no other thickness was tried.", "The values leave out spin–orbit coupling."], "caution": "The crystal's structure or ground state is in some doubt; see the notes after the results.", "values": {"surface_energy_J_per_m2": 1.65, "work_function_eV": 4.29, "tensile_surface_stress_averaged_over_directions_N_per_m": -0.1, "outer_atoms_move_out_from_slab_middle_A": {"Rh": -0.11}}, "structure": {"cell": {"a": 4.619, "c": 9.093}, "sites": [["Rh", "4e", 0, 0, 0.3318], ["W", "2a", 0, 0, 0], ["O", "4f", 0.2999, 0.2999, 0], ["O", "8j", 0.3041, 0.3041, 0.344]], "relaxed_in": "r²SCAN", "starting_structure": "a calculated one from the Materials Cloud three-dimensional crystals database, as copied in the data set Massive Atomic Diversity", "slab": {"atoms": 36, "thickness_A": 18.2, "surface_cell": {"a": 4.62, "b": 4.62, "gamma": 90.0}}}, "ground_state": {"method": "r²SCAN", "program": "dft", "energy_above_hull_meV_per_atom": 0, "magnetic_order": "none"}, "notes_on_the_results": {"notes": ["The slab has a gap of 0.11 eV, at whose middle the Fermi level is taken.", "The remaining notes are on the crystal's structure and ground state.", "The ground state's bands, in r²SCAN, touch or overlap only slightly, and that functional can close a real gap."]}, "run_times": {"this_property": ["The learned potential PET-OMat, first guess at the structure, which DFT may not use (18 atoms): 13 s on 4 vCPUs (AMD EPYC).", "The learned potential PET-OMat, screening and relaxations of candidate slabs, 3 runs (at most 112 atoms): from 58 s (1 face) to 7.2 min (13 faces) on 16 vCPUs (AMD EPYC), summing to 10 min.", "r²SCAN relaxation in a fixed cell, 4 runs (cell with vacuum): from 20 s (36 atoms, 64 k-points, 5 steps) to 74 s (72 atoms, 24 k-points, 8 steps) on 16 vCPUs (AMD EPYC), summing to 3.9 min.", "r²SCAN single point, 7 runs: from 12 s (18 atoms, 1,152 k-points) to 75 s (72 atoms, 54 k-points, cell with vacuum) on 16 vCPUs (AMD EPYC), summing to 5.0 min.", "r²SCAN single point with band energies (36 atoms, 144 k-points, bands at 17 k-points, cell with vacuum): 31 s on 16 vCPUs (AMD EPYC).", "Together these used 5.3 vCPU-hours.", "These runs were for 4 cuts of its faces together."]}}